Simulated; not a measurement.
{"formula": "Sc2Mo3O12", "space_group": "Pbcn", "property": "relaxed structure and formation energy", "method": {"name": "r²SCAN", "program": "dft", "known_error": "On oxides and halides in our tests, it missed measured formation enthalpies by 0.07 eV per atom and volumes by 1% on average. Its competing phases and elements may have used one too. Put on one zero, their energies agreed within 0.13 meV per atom in nine of ten, but about one magnetic run in fifty ended in another state."}, "notes": ["A learned potential took the relaxation's first steps, and DFT finished it. No distortion of lower symmetry was looked for, except any that an order of spins or orbitals brings, so the crystal may be unstable against one.", "The hull is built from a list of measured and predicted phases of these elements, in the same method. Most of those were relaxed by a learned potential and then loosely by DFT, which in a few left the potential's cell as it was.", "In our tests the cohesive energies of 22 transition metals missed by 0.4 eV per atom on average, and a compound carries its elements' errors in proportion.", "A label such as Mo1 counts that element's sites, in the structure's order.", "The formation energy is relative to hcp Sc (ferromagnetic in r²SCAN, unlike the real metal; the moments lower that metal by about 40 meV per Sc atom), bcc Mo and O₂ molecules.", "Our list of phases has no other structure of this formula, so none was compared.", "In a wide-gap oxide of Ti, V, Nb, Ta, Mo or W, the gap in r²SCAN is typically 0 to 15% below the measured edge of absorption, by our tests."], "values": {"formation_energy_eV_per_atom": -2.667, "energy_above_hull_meV_per_atom": 0, "cohesive_energy_eV_per_atom": 6.14, "band_gap_eV": 4.05, "gap_is_direct": false, "least_direct_gap_eV": 4.14, "density_g_per_cm3": 3.06, "volume_Å3_per_atom": 18.17, "magnetic_order": "none", "dimensions_of_bonding": 3, "is_polar": false, "nearest_neighbours_Å": {"Mo–O": 1.76, "Sc–O": 2.07}, "neighbours": {"Sc": "6 O at 2.07 to 2.11 Å [ScO₆ octahedron]", "Mo1 and Mo2": "4 O at 1.76 Å [MoO₄ tetrahedron]", "O1, O2, O3, O4, O5 and O6": "1 Mo at 1.76 Å and 1 Sc at 2.07 to 2.11 Å (Mo–O–Sc 142 to 175°)"}, "shortest_distances_of_other_pairs_Å": {"Sc–Mo": 3.65}, "lowest_mixture_of_other_formulas": [{"formula": "MoO3", "space_group": "P2_1/c", "share_of_atoms": 0.627, "formation_energy_eV_per_atom": -2.069, "structure_is_from": "the Materials Project"}, {"formula": "Sc6MoO12", "space_group": "R-3", "share_of_atoms": 0.372, "formation_energy_eV_per_atom": -3.494, "structure_is_from": "Alexandria"}], "energy_above_that_mixture_meV_per_atom": -67}, "structure": {"cell": {"a": 13.296, "b": 9.591, "c": 9.686}, "sites": [["Sc", "8d", 0.119, 0.2492, 0.0349], ["Mo", "4c", 0, 0.9753, 0.25], ["Mo", "8d", 0.1447, 0.3968, 0.3804], ["O", "8d", 0.0275, 0.3231, 0.4225], ["O", "8d", 0.0592, 0.13, 0.8749], ["O", "8d", 0.0909, 0.0824, 0.1706], ["O", "8d", 0.1402, 0.4216, 0.9074], ["O", "8d", 0.1709, 0.3638, 0.2049], ["O", "8d", 0.2386, 0.3226, 0.4859]], "relaxed_in": "r²SCAN", "before_relaxation": {"source": "a calculated one from the Materials Project", "space_group": "Pbcn", "cell": {"a": 13.272, "b": 9.593, "c": 9.685}, "sites": [["Sc", "8d", 0.1198, 0.2492, 0.0357], ["Mo", "4c", 0, 0.9737, 0.25], ["Mo", "8d", 0.1446, 0.3973, 0.3808], ["O", "8d", 0.0264, 0.3255, 0.4212], ["O", "8d", 0.0602, 0.1315, 0.8738], ["O", "8d", 0.0904, 0.0807, 0.1695], ["O", "8d", 0.1415, 0.4212, 0.9073], ["O", "8d", 0.1722, 0.3634, 0.2061], ["O", "8d", 0.2369, 0.3221, 0.488]]}}, "notes_on_the_results": {"notes": ["Through its 6 O, Sc shares corners with 6 Mo. Through its 4 O, each Mo shares corners with 4 Sc.", "The MoO₃ in the mixture lies 28 meV per atom below a measured form, which is in space group Pnma (COD 9014987).", "The relaxed crystal is itself among the listed phases, one from the Materials Project, and the Materials Project or the COD lists a sample in its space group.", "No moments survive from a start with parallel spins.", "The band gap is indirect, from Γ to the zone-boundary point k = (0, 0.5, 0). The least direct gap lies at a point near k = (0, 0.39, 0). Here k is in the reciprocal axes of the conventional cell."]}, "run_times": {"relaxation_and_ground_state": ["The learned potential PET-MAD, first guess at the structure, which DFT may not use (68 atoms): 18 s on 4 vCPUs (AMD EPYC).", "r²SCAN single point, 2 runs (68 atoms): 18 s (8 k-points, spin-polarised) and 27 s (36 k-points) on 16 vCPUs (AMD EPYC).", "r²SCAN relaxation (68 atoms, 8 k-points, 5 steps): 24 s on 16 vCPUs (AMD EPYC).", "r²SCAN single point with band energies, 3 runs (68 atoms, 8 k-points): from 26 s (bands at 14 k-points) to 56 s (bands at 47 k-points) on 16 vCPUs (AMD EPYC), summing to 1.9 min.", "Together these used 49 vCPU-minutes."]}}